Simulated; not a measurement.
{"formula": "WFe14Al", "space_group": "P4/mmm", "property": "electric field gradients and quadrupole couplings", "method": {"name": "r²SCAN", "program": "dft", "known_error": "In our tests on 74 crystals, none a known magnet or with a U, 83 quadrupole couplings lay typically 10% from the measured ones, but small ones can be far off, and in four salts with nearly degenerate d orbitals Fe's Mössbauer splittings were mostly 1.6 to 3 times too large."}, "notes": ["The gradients are for atoms at rest. Vzz is the tensor's principal value of largest size. A coupling is the size of eQVzz/h, for the isotope's tabulated quadrupole moment Q (Stone, IAEA, INDC(NDS)-0833, 2021). A site's number counts its element's sites in the structure's order.", "Spin–orbit coupling is left out, which can move the gradients at and beside W. In our tests it moved some heavy elements' by next to nothing, and Bi's in Bi₂Se₃ by over half.", "We haven't compared a gradient at W with measurement, so the known error doesn't cover it.", "The gradients are those of the magnetic state, whose order, uneven filling of the orbitals or slight distortion can give a site a gradient or an asymmetry that the structure's symmetry forbids. Where it makes a site's atoms differ, the largest is given. An NQR line leaves out the hyperfine field of that order, which would split it.", "The remaining notes are on the crystal's structure and ground state.", "r²SCAN puts the magnetic metals Cr, Fe and Co too low in energy beside many of their compounds, so one that has been made can seem unstable, most of all where that element is among its competing phases.", "The magnetic orders were compared without spin–orbit coupling, which is strong on W, and can change which is lowest.", "r²SCAN can give a metal moments that are too large, or that the real one lacks, and can choose the wrong order."], "values": {"sites": {"W": {"Vzz_1e21_V_per_m2": 3.41, "asymmetry": 0.0}, "Fe1": {"Vzz_1e21_V_per_m2": 0.47, "asymmetry": 0.0}, "Fe2": {"Vzz_1e21_V_per_m2": 2.05, "asymmetry": 0.0}, "Fe3": {"Vzz_1e21_V_per_m2": 0.88, "asymmetry": 0.19}, "Fe4": {"Vzz_1e21_V_per_m2": 1.71, "asymmetry": 0.69}, "Fe5": {"Vzz_1e21_V_per_m2": 2.56, "asymmetry": 0.58}, "Al": {"Vzz_1e21_V_per_m2": 0.18, "asymmetry": 0.0, "Vzz_axis": "along c", "isotope": "27Al", "quadrupole_coupling_size_MHz": 0.634, "highest_NQR_line_MHz": 0.19}}}, "structure": {"cell": {"a": 5.734, "c": 5.847}, "sites": [["W", "1a", 0, 0, 0], ["Fe", "1b", 0, 0, 0.5], ["Fe", "1d", 0.5, 0.5, 0.5], ["Fe", "2e", 0, 0.5, 0.5], ["Fe", "2f", 0, 0.5, 0], ["Fe", "8r", 0.2503, 0.2503, 0.2554], ["Al", "1c", 0.5, 0.5, 0]], "relaxed_in": "r²SCAN", "starting_structure": "a calculated one from the Alexandria database"}, "ground_state": {"method": "r²SCAN", "program": "dft", "energy_above_hull_meV_per_atom": 37, "magnetic_order": "ferrimagnetic"}, "notes_on_the_results": {"notes": ["By Löwdin's projections, Al's p orbital along the axis of Vzz holds 0.99 electrons, and the two across it 1.00 each on average. These counts move charge from anions to cations, so they compare only between sites with like neighbours, and to about 0.03 electron. In our tests an imbalance of under 0.2 electron followed the gradient poorly.", "At W, Fe1, Fe2, Fe3, Fe4 and Fe5, a coarser mesh of k-points may change the gradient by up to a quarter, or by 0.04 × 10²¹ V/m² where it is small."]}, "run_times": {"this_property": ["r²SCAN single point with electric field gradients, 2 runs (16 atoms, spin-polarised): 44 s (432 k-points) and 47 s (972 k-points) on 16 vCPUs (AMD EPYC).", "r²SCAN single point (16 atoms, 1,024 k-points, spin-polarised): 78 s on 16 vCPUs (AMD EPYC).", "Together these used 45 vCPU-minutes."]}}